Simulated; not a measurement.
{"formula": "K2Pb2O3", "space_group": "I2_13", "property": "dielectric response", "method": {"name": "r²SCAN perturbation theory, at 0 K", "program": "dft", "known_error": "In our tests of r²SCAN on salts of Pb or Bi, without spin–orbit coupling, the static permittivity was typically 17% from the measured one and up to 68% (12 crystals), and no electronic permittivity under 10 was compared with a measurement."}, "notes": ["The indices and the reflectance, at normal incidence, hold well below the gap and above the vibrations, and the polarisability is by Clausius and Mossotti's relation.", "Tensors have x along a and y in the plane of a and b, and a Born tensor is that of the atom at its site's listed position, with a row for each direction of the field.", "The listed frequencies are harmonic, at Γ and transverse, with each degenerate set given once. Stability away from Γ wasn't calculated.", "The static permittivity is for a cell that keeps its shape, so it leaves out any part from a piezoelectric strain.", "The remaining notes are on the crystal's structure and ground state.", "The gap in r²SCAN is typically 20 to 30% too narrow, by our tests.", "With spin–orbit coupling a gap in r²SCAN is usually too narrow, so it needn't be nearer the real one than the gap without."], "caution": "The crystal's structure or ground state is in some doubt; see the notes after the results.", "structure": {"cell": {"a": 8.45}, "sites": [["K", "8a", 0.0239, 0.0239, 0.0239], ["Pb", "8a", 0.2567, 0.2567, 0.2567], ["O", "12b", 0.2858, 0, 0.25]], "relaxed_in": "r²SCAN", "starting_structure": "a measured one from the Crystallography Open Database"}, "values": {"static_permittivity": 9.71, "electronic_permittivity": 4.68, "ionic_permittivity": 5.03, "refractive_index": 2.16, "principal_refractive_indices": [2.163, 2.163, 2.163], "birefringence": 0.0, "reflectance_below_the_gap": 0.135, "electronic_polarisability_Å3_per_formula_unit": 19.8, "static_permittivity_tensor": [[9.71, 0, 0], [0, 9.71, 0], [0, 0, 9.71]], "electronic_permittivity_tensor": [[4.68, 0, 0], [0, 4.68, 0], [0, 0, 4.68]], "born_charges_e": [{"site": "K", "mean": 1.15, "tensor": [[1.15, -0.02, -0.02], [-0.02, 1.15, -0.02], [-0.02, -0.02, 1.15]]}, {"site": "Pb", "mean": 2.41, "tensor": [[2.41, -0.16, -0.43], [-0.43, 2.41, -0.16], [-0.16, -0.43, 2.41]]}, {"site": "O", "mean": -2.37, "tensor": [[-1.32, 0, 0], [0, -4.74, -0.2], [0, 0.83, -1.06]]}], "infrared_active_frequencies_cm-1": [56, 88, 112, 124, 143, 167, 188, 270, 435, 571], "permittivity_that_each_adds": [0.0, 0.18, 0.0, 0.23, 0.93, 0.16, 0.87, 0.48, 1.69, 0.48], "other_optical_frequencies_cm-1": [98, 105, 158, 161, 199, 220], "highest_polar_longitudinal_frequency_cm-1": 619}, "ground_state": {"method": "r²SCAN", "program": "dft", "energy_above_hull_meV_per_atom": 0, "magnetic_order": "none"}, "notes_on_the_results": {"notes": ["Of the 5.03 that the ions add to the mean permittivity, 1.69 comes from the vibration at 435 cm⁻¹ (kinetic energy 96% O), 0.93 from that at 143 cm⁻¹ (53% O and 46% K) and 0.87 from that at 188 cm⁻¹ (90% O). The lowest vibration that adds 0.1 or more is at 88 cm⁻¹ (47% Pb, 27% O and 26% K), and adds 0.18. The polar vibrations' mean frequency, weighted by what each adds and taken over inverse squares, is 196 cm⁻¹.", "The lowest optical vibration's kinetic energy is 93% Pb, and the highest one's 97% O.", "The remaining notes are on the crystal's structure and ground state.", "Learned potentials relaxed some other structures of this formula and put them higher, and DFT didn't calculate them, so one may still be lower."]}, "run_times": {"this_property": ["r²SCAN DFPT Γ-point phonons, permittivity and Born charges with their ground state (14 atoms, 4×4×4 k-mesh, further k-points of its own for the field's response): 52 s on 16 vCPUs (AMD EPYC)."]}}